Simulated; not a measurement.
{"formula": "Ni8RuTe8", "space_group": "Fm-3m", "property": "relaxed structure and formation energy", "method": {"name": "r²SCAN", "program": "dft", "known_error": "On compounds other than oxides and halides in our tests, it missed measured formation enthalpies by 0.06 eV per atom and volumes by 1.6% on average. Its competing phases and elements may have used any of our builds. Put on one zero, their energies agreed within 0.13 meV per atom in nine of ten, but about one magnetic run in fifty ended in another state."}, "notes": ["A learned potential took the relaxation's first steps, and DFT finished it. No distortion of lower symmetry was looked for, except any that an order of spins or orbitals brings, so the crystal may be unstable against one.", "The values with spin–orbit coupling rest on a further run, with no atom moved. All the others leave it out.", "The hull is built from a list of measured and predicted phases of these elements, in the same method. Most of those were relaxed by a learned potential and then loosely by DFT, which in a few left the potential's cell as it was.", "In our tests the cohesive energies of 22 transition metals missed by 0.4 eV per atom on average, and a compound carries its elements' errors in proportion.", "The states at the Fermi level are averaged over about 0.1 eV.", "A label such as Te1 counts that element's sites, in the structure's order.", "Our list of phases has no other structure of this formula, so none was compared."], "structure": {"cell": {"a": 11.124}, "sites": [["Ni", "32f", 0.3798, 0.3798, 0.3798], ["Ru", "4a", 0, 0, 0], ["Te", "8c", 0.25, 0.25, 0.25], ["Te", "24e", 0.238, 0, 0]], "relaxed_in": "r²SCAN", "before_relaxation": {"source": "a guess, made by putting other elements into another crystal's structure, and relaxing or resizing it with learned potentials", "space_group": "Fm-3m", "cell": {"a": 11.11}, "sites": [["Ni", "32f", 0.3789, 0.3789, 0.3789], ["Ru", "4a", 0, 0, 0], ["Te", "8c", 0.25, 0.25, 0.25], ["Te", "24e", 0.2377, 0, 0]]}}, "values": {"formation_energy_eV_per_atom": -0.219, "energy_above_hull_meV_per_atom": 0, "cohesive_energy_eV_per_atom": 3.85, "band_gap_eV": 0.0, "states_at_fermi_level_per_eV_per_atom": 0.67, "unenhanced_sommerfeld_coefficient_mJ_per_K2_per_mol_of_atoms": 1.59, "density_g_per_cm3": 7.68, "volume_Å3_per_atom": 20.24, "magnetic_order": "none", "formation_energy_with_spin_orbit_eV_per_atom": -0.209, "band_gap_with_spin_orbit_eV": 0.0, "states_at_fermi_level_with_spin_orbit_per_eV_per_atom": 0.69, "dimensions_of_bonding": 3, "is_polar": false, "nearest_neighbours_Å": {"Ni–Te": 2.46, "Ru–Te": 2.65}, "neighbours": {"Ni": "4 Te (3 at 2.46 and 1 at 2.50 Å) and 3 Ni at 2.67 Å [NiTe₄ tetrahedron, angles 105 to 114°]", "Ru": "6 Te at 2.65 Å [RuTe₆ octahedron]", "Te1": "4 Ni at 2.50 Å", "Te2": "4 Ni at 2.46 Å and 1 Ru at 2.65 Å"}, "lowest_mixture_of_other_formulas": [{"formula": "Ni3Te2", "space_group": "R32", "share_of_atoms": 0.686, "formation_energy_eV_per_atom": -0.162, "structure_is_by_analogy": true}, {"formula": "RuTe2", "space_group": "Pnnm", "share_of_atoms": 0.176, "formation_energy_eV_per_atom": -0.398, "structure_is_from": "the Materials Project"}, {"formula": "Ni3Te4", "space_group": "Fd-3m", "share_of_atoms": 0.137, "formation_energy_eV_per_atom": -0.221, "structure_is_by_analogy": true}], "energy_above_that_mixture_meV_per_atom": -7}, "notes_on_the_results": {"notes": ["Through its 4 Te, Ni shares edges with 3 Ni, and corners with 6 Ni (Ni–Te–Ni 100 to 109°) and 3 Ru. Through its 6 Te, Ru shares corners with 24 Ni.", "The formation energy is relative to ferromagnetic fcc Ni, hcp Ru and trigonal Te.", "The Ni₃Te₂ in the mixture lies 14 meV per atom below a measured form, which is in space group P2_1/m (COD 1533591).", "The relaxed crystal is itself among the listed phases, one built by analogy with a form of Co₈RuS₈.", "No lower state came from starting with parallel or opposed spins."]}, "run_times": {"relaxation_and_ground_state": ["The learned potential PET-OMat, first guess at the structure, which DFT may not use (17 atoms): 12 s on 4 vCPUs (AMD EPYC).", "r²SCAN single point, 8 runs (17 atoms): from 10 s (5×5×5 k-mesh, light settings) to 33 s (5×5×5 k-mesh, spin-polarised, light settings) on 4 vCPUs, summing to 2.5 min.", "r²SCAN single point, 4 runs (spin-polarised, light settings): from 16 s (17 atoms, 5×5×5 k-mesh) to 39 s (34 atoms, 64 k-points) on 16 vCPUs, summing to 2.0 min.", "r²SCAN relaxation (17 atoms, 5×5×5 k-mesh, 4 steps): 12 s on 16 vCPUs (Intel Xeon).", "r²SCAN single point with band energies (17 atoms, 5×5×5 k-mesh, bands at 47 k-points): 13 s on 16 vCPUs (AMD EPYC).", "r²SCAN single point with density of states (17 atoms, 4×4×4 k-mesh, 8×8×8 k-mesh for the density of states): 20 s on 4 vCPUs (Intel Xeon).", "r²SCAN+SOC single point with density of states (17 atoms, 4×4×4 k-mesh, 8×8×8 k-mesh for the density of states): 25 s on 16 vCPUs (AMD EPYC).", "Together these used 57 vCPU-minutes."]}}